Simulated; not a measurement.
{"formula": "BaCO3", "space_group": "R3m", "property": "dielectric response", "method": {"name": "r²SCAN perturbation theory, at 0 K", "program": "dft", "known_error": "In our tests against measurements, in r²SCAN, electronic permittivities of main-group and closed-shell compounds were typically 4% too high (65 crystals), and static ones under 20 were 4% off (85, mostly measured at room temperature)."}, "notes": ["The indices and the reflectance, at normal incidence, hold well below the gap and above the vibrations, and the polarisability is by Clausius and Mossotti's relation. A single permittivity is a mean over directions, and the single index and the reflectance follow from the mean electronic permittivity. The principal indices are listed lowest first, and the birefringence is their spread.", "Tensors have x along a and y in the plane of a and b, and a Born tensor is that of the atom at its site's listed position, with a row for each direction of the field.", "The listed frequencies are harmonic, at Γ and transverse, with each degenerate set given once. Stability away from Γ wasn't calculated.", "The static permittivity is for a cell that keeps its shape, so it leaves out any part from a piezoelectric strain.", "The remaining notes are on the crystal's structure and ground state.", "A real form can lie above another if it is made at high pressure or temperature. DFT can also misrank two forms, as r²SCAN puts rutile above anatase, and hcp Co above bcc.", "The gap in r²SCAN is typically 20 to 30% too narrow, by our tests."], "structure": {"cell": {"a": 5.359, "c": 9.034}, "sites": [["Ba", "3a", 0, 0, 0], ["C", "3a", 0, 0, 0.4413], ["O", "9b", 0.1388, 0.8612, 0.4384]], "relaxed_in": "r²SCAN", "starting_structure": "a calculated one from the Materials Project"}, "values": {"static_permittivity": 7.87, "electronic_permittivity": 2.78, "ionic_permittivity": 5.1, "refractive_index": 1.67, "principal_refractive_indices": [1.54, 1.727, 1.727], "birefringence": 0.186, "reflectance_below_the_gap": 0.063, "electronic_polarisability_Å3_per_formula_unit": 6.65, "static_permittivity_tensor": [[8.54, 0, 0], [0, 8.54, 0], [0, 0, 6.55]], "electronic_permittivity_tensor": [[2.98, 0, 0], [0, 2.98, 0], [0, 0, 2.37]], "born_charges_e": [{"site": "Ba", "mean": 2.69, "tensor": [[2.81, 0, 0], [0, 2.81, 0], [0, 0, 2.45]]}, {"site": "C", "mean": 2.17, "tensor": [[3.18, 0, 0], [0, 3.18, 0], [0, 0, 0.14]]}, {"site": "O", "mean": -1.62, "tensor": [[-2.26, 0.46, -0.15], [0.46, -1.74, 0.09], [-0.1, 0.06, -0.86]]}], "infrared_active_frequencies_cm-1": [151, 162, 199, 692, 860, 1076, 1412], "permittivity_that_each_adds": [1.38, 2.86, 0.5, 0.02, 0.01, 0.0, 0.32], "other_optical_frequencies_cm-1": [172], "highest_polar_longitudinal_frequency_cm-1": 1525}, "measured": ["Measured on BaCO3 (Pnma): highest zone-centre phonon 1520 cm⁻¹ (unpolarised Raman).", "Measured on BaCO3 (aragonite type, Pnma): refractive index 1.62 (average over the principal directions).", "Measured on BaCO3 (Pnma): refractive index 1.6 (pigment).", "Measured on BaCO3 (witherite, Pnma): size of the birefringence 0.148 (at 589 nm, gamma minus alpha).", "Measured on BaCO3 (witherite, Pnma): size of the birefringence 0.148 (single crystal, at 589 nm).", "Measured on BaCO3 (witherite, Pnma): static permittivity 8.53 (at 1 MHz).", "Measured on BaCO3 (Pnma): static permittivity 8.53 (powder, 291 K, dielectric measurement at 200 kHz).", "Measured on BaCO3 (Pnma): static permittivity 8.5 (at 167 kHz)."], "ground_state": {"method": "r²SCAN", "program": "dft", "energy_above_hull_meV_per_atom": 21, "magnetic_order": "none"}, "notes_on_the_results": {"notes": ["Of the 5.10 that the ions add to the mean permittivity, 2.86 comes from the vibration at 162 cm⁻¹ (kinetic energy 62% O, 27% Ba and 11% C), 1.38 from that at 151 cm⁻¹ (56% O, 30% Ba and 14% C) and 0.50 from that at 199 cm⁻¹ (95% O). The polar vibrations' mean frequency, weighted by what each adds and taken over inverse squares, is 167 cm⁻¹.", "The lowest optical vibration's kinetic energy is 56% O, 30% Ba and 14% C, and the highest one's 74% C and 26% O.", "The remaining notes are on the crystal's structure and ground state.", "The crystal lies 21 meV per atom above another structure of this formula, a measured one (COD 9013804) in space group Pnma."]}, "run_times": {"this_property": ["r²SCAN DFPT Γ-point phonons, permittivity and Born charges with their ground state (5 atoms, 175 k-points, further k-points of its own for the field's response): 23 s on 4 vCPUs (Intel Xeon)."]}}